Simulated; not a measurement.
{"formula": "K3Mo10O30", "space_group": "C2/m", "property": "sound speeds, the Debye temperature, and rough estimates of the thermal conductivity", "method": {"name": "Christoffel's equation for sound, starting from the crystal as relaxed in r²SCAN+D4", "program": "dft", "run_in": "r²SCAN+D4", "by_quantity": ["Debye temperature, longitudinal speed of sound, transverse speed of sound: r²SCAN+D4, from the elastic constants"], "in_general": "The elastic constants, from strained cells in the ground state's own method, give the speeds and the Debye temperature. Cahill's model gives the conductivity of a glass, and Slack's formula a rough one for the crystal, with no scattering calculated and the anharmonicity guessed from Poisson's ratio. In our test on 51 measured crystals, with r²SCAN's elastic constants, Slack's was typically off by a factor of 2.6, either way. The ground state's own program gives the stresses. Our own scripts fit the elastic constants to them, and apply the published formulas."}, "caution": "Some of these results are doubtful; see the notes after them.", "structure": {"cell": {"a": 18.263, "b": 7.521, "c": 9.91, "beta": 118.12}, "sites": [["K", "2a", 0, 0, 0], ["K", "4i", 0.3145, 0, 0.7805], ["Mo", "4i", 0.2732, 0, 0.3267], ["Mo", "8j", 0.0799, 0.2449, 0.4553], ["Mo", "8j", 0.1376, 0.2507, 0.8472], ["O", "4e", 0.25, 0.25, 0], ["O", "4i", 0.0805, 0, 0.4882], ["O", "4i", 0.1414, 0, 0.8309], ["O", "4i", 0.1805, 0, 0.1641], ["O", "4i", 0.2496, 0, 0.4742], ["O", "4i", 0.3447, 0, 0.1882], ["O", "4i", 0.4127, 0, 0.5096], ["O", "8j", 0.0375, 0.2531, 0.6472], ["O", "8j", 0.0881, 0.2811, 0.9522], ["O", "8j", 0.101, 0.2459, 0.3068], ["O", "8j", 0.1856, 0.2582, 0.6592]], "relaxed_in": "r²SCAN+D4", "starting_structure": "a measured one from the Crystallography Open Database"}, "values": {"longitudinal_sound_speed_of_a_polycrystal_in_km/s": 4.96, "shear_sound_speed_of_a_polycrystal_in_km/s": 2.97, "Debye_mean_of_the_sound_speeds_in_km/s": 3.0, "highest_sound_speed_in_any_direction_in_km/s": 7.91, "lowest_sound_speed_in_any_direction_in_km/s": 2.12, "acoustic_impedance_of_a_polycrystal_in_MRayl": 21.4, "Debye_temperature_from_the_elastic_constants_in_K": 371, "least_lattice_thermal_conductivity_at_300_K_by_Cahill's_model_in_W/(m_K)": 0.94, "lattice_thermal_conductivity_at_300_K_by_Slack's_formula_in_W/(m_K)": null}, "notes_on_the_results": {"notes": ["Sound, from the elastic constants by the DFT code's r²SCAN+D4: in a polycrystal 4.96 km/s lengthwise and 2.97 in shear, from a bulk modulus of 55.5 GPa, a shear modulus of 37.9 GPa and a density of 4.31 g/cm³. Its acoustic impedance is 21.4 MRayl.", "The three waves' speeds in km/s are 3.86, 2.74 and 2.61 along a; 7.91, 3.36 and 2.41 along b; 4.06, 2.64 and 2.61 along c. Over all directions they range from 2.12 to 7.91.", "Debye temperature: 371 K, from a mean speed of 3.00 km/s, which is over the single crystal's directions and weights the slowest waves most.", "Cahill's model gives 0.94 W/(m K) at 300 K for the conductivity that its lattice would have as a glass, which is roughly the least that it could have.", "In r²SCAN+D4 it is a metal, whose electrons carry and scatter heat, so Slack's estimate is left out.", "A strain moves atoms by up to 0.12 Å, so a constant may depend on the strain's size.", "A scan of these strained cells with the program dftd4 found no sharp step in D4."]}, "run_times": {"this_calculation": ["r²SCAN+D4 relaxation in a fixed cell for the elastic constants, 19 runs (43 atoms, 294 k-points): from 4.8 min (6 steps) to 40 min (11 steps) on 16 vCPUs, summing to 5.0 h.", "r²SCAN+D4 single point for the elastic constants (43 atoms, 294 k-points): 2.4 min on 16 vCPUs (Intel Xeon).", "dftd4, D4 dispersion coefficients under strain (43 atoms): 2 s on 4 vCPUs (AMD EPYC).", "Together these used 81 vCPU-hours."]}}